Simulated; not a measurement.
{"formula": "Ag2ZnZr2F14", "space_group": "C2/m", "property": "band gap", "method": {"name": "HSE06, without phonons or spin–orbit coupling", "program": "dft", "known_error": "We have no test on such magnets, and in our tests on 44 magnetic insulators of 3d metals HSE06 missed the measured gap by 0.7 eV on average."}, "notes": ["Whether the gap is direct is judged in the zone of the magnetic cell, which is twice as large as the crystal's primitive cell and folds its bands.", "The remaining notes are on the crystal's structure and ground state.", "r²SCAN can choose the wrong magnetic order, or give one to a crystal that really has none."], "structure": {"cell": {"a": 9.021, "b": 6.643, "c": 9.157, "beta": 91}, "sites": [["Ag", "4i", 0.1915, 0, 0.3881], ["Zn", "2a", 0, 0, 0], ["Zr", "4i", 0.392, 0, 0.7946], ["F", "2b", 0, 0.5, 0], ["F", "2c", 0, 0, 0.5], ["F", "4i", 0.1926, 0, 0.8866], ["F", "4i", 0.4011, 0, 0.2871], ["F", "8j", 0.0847, 0.202, 0.1428], ["F", "8j", 0.1835, 0.32, 0.3796]], "relaxed_in": "r²SCAN", "starting_structure": "a calculated one from the Materials Project"}, "values": {"band_gap_eV": 2.96, "gap_type": "indirect", "least_direct_gap_eV": 3.04, "sizes_of_the_largest_moments_within_atomic_spheres_μB": {"Ag": 0.61}}, "ground_state": {"method": "r²SCAN", "program": "dft", "energy_above_hull_meV_per_atom": 7, "band_gap_eV": 1.09, "magnetic_order": "antiferromagnetic"}, "run_times": {"this_property": ["HSE06 single point with band energies (38 atoms, 16 k-points, bands at 3 k-points, spin-polarised): 4.1 min on 32 vCPUs (Intel Xeon).", "PBEsol+U single point (38 atoms, 6 k-points, spin-polarised): 51 s on 4 vCPUs (Intel Xeon).", "PBEsol+U single point (38 atoms, 6 k-points, spin-polarised): 16 s on 16 vCPUs (Intel Xeon).", "PBEsol+U search for the lowest filling of the orbitals (38 atoms, 6 k-points, spin-polarised, light settings): 38 s on 4 vCPUs (Intel Xeon).", "HSE06 single point with band energies (38 atoms, 16 k-points, bands at 3 k-points, spin-polarised): 19 min on 32 vCPUs (Intel Xeon).", "Together these used 12 vCPU-hours."]}}